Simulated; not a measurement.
{"series": "X–H → bare X + H on a nearby anion (X is the site's own atom), at the dangling bond that H115 leaves in a stack of SiO₂ on Si(001) (model 3), and in stacks of the same bonding, by the channel's share of Ge", "what_changes": "the channel's share of Ge", "about": "These values are gathered from the members' own records, and the series may have further members that aren't given here. A pair of members is compared in the methods that have both. The methods disagree on it if two put it in opposite orders, each by more than any stated margin, and it's otherwise too close to tell if one is within that margin. Signs are counted likewise. A percentage is null where the mean size is within the margin. Agreement between methods doesn't show that they're right.", "quantities": [{"quantity": "the barrier from the start, in eV", "methods_and_checks": [{"for": ["0%: a dangling bond on O, backed by one Si, with Si"], "about": "Plane-wave PAW DFT, with waves that fade out about a cutoff of 510 eV and end at 561, the one k-point (¼, ¼, ¼) and 0.01 eV of Gaussian smearing. A learned potential proposed each route, and r²SCAN and HSE06 each relaxed its ends and its elastic band, unless a member's note says otherwise. The other hybrids are single points on HSE06's path, and the other functionals on r²SCAN's. Each member has its own lowest route, so the partner atoms can differ, as well as what the series changes. A route has a start and an end. Each is this route's own local minimum, with the reactants or the products side by side, and their lowest form can lie well under it. Against 10 measured activation energies of H₂'s reaction with dangling bonds and of the H's loss, with zero-point terms, HSE06 was 0.35 eV off on average (16% of their size). That missed our marks, but beat predicting no change between like cases. The others' mean misses were: HISS 0.36 eV (17%), r²SCAN 0.39 eV (18%). At the Si and Ge of a channel, its barriers counted from H₂ in the gas were on average 0.33 eV too low (21%), and its energies to free an H atom 0.48 eV too high (18%). Some of the measured barriers count from H₂ dissolved in the oxide, which could move that first error by 0.1 eV (6%) either way. Those are all in Si, SiGe, SiC or SiO₂, and no other material's, passivant's or step's energy was checked. On SiO₂ on Si(001) (model 3): The disorder of so small a cell leaves a built-in field of about 0.5 V/nm in the film, in HSE06, which shifts its levels with depth."}, {"for": ["25%: a dangling bond on O, backed by one Si, with Si₀.₇₅Ge₀.₂₅"], "about": "Plane-wave PAW DFT, with waves that fade out about a cutoff of 510 eV and end at 561, the one k-point (¼, ¼, ¼) and 0.01 eV of Gaussian smearing. A learned potential proposed each route, and r²SCAN and HSE06 each relaxed its ends and its elastic band, unless a member's note says otherwise. The other hybrids are single points on HSE06's path, and the other functionals on r²SCAN's. Each member has its own lowest route, so the partner atoms can differ, as well as what the series changes. A route has a start and an end. Each is this route's own local minimum, with the reactants or the products side by side, and their lowest form can lie well under it. Against 10 measured activation energies of H₂'s reaction with dangling bonds and of the H's loss, with zero-point terms, HSE06 was 0.35 eV off on average (16% of their size). That missed our marks, but beat predicting no change between like cases. The others' mean misses were: HISS 0.36 eV (17%), r²SCAN 0.39 eV (18%). At the Si and Ge of a channel, its barriers counted from H₂ in the gas were on average 0.33 eV too low (21%), and its energies to free an H atom 0.48 eV too high (18%). Some of the measured barriers count from H₂ dissolved in the oxide, which could move that first error by 0.1 eV (6%) either way. Those are all in Si, SiGe, SiC or SiO₂, and no other material's, passivant's or step's energy was checked. On SiO₂ on strained Si₀.₇₅Ge₀.₂₅(001): The disorder of so small a cell leaves a built-in field of about 0.5 V/nm in the film, in HSE06, which shifts its levels with depth. The alloy's order has two planes of pure Si and two of half Ge in turn, which a trend with depth will follow. The three planes beside interface 2 have no Ge."}, {"for": ["50%: a dangling bond on O, backed by one Si, with Si₀.₅Ge₀.₅"], "about": "Plane-wave PAW DFT, with waves that fade out about a cutoff of 510 eV and end at 561, the one k-point (¼, ¼, ¼) and 0.01 eV of Gaussian smearing. A learned potential proposed each route, and r²SCAN and HSE06 each relaxed its ends and its elastic band, unless a member's note says otherwise. The other hybrids are single points on HSE06's path, and the other functionals on r²SCAN's. Each member has its own lowest route, so the partner atoms can differ, as well as what the series changes. A route has a start and an end. Each is this route's own local minimum, with the reactants or the products side by side, and their lowest form can lie well under it. Against 10 measured activation energies of H₂'s reaction with dangling bonds and of the H's loss, with zero-point terms, HSE06 was 0.35 eV off on average (16% of their size). That missed our marks, but beat predicting no change between like cases. The others' mean misses were: HISS 0.36 eV (17%), r²SCAN 0.39 eV (18%). At the Si and Ge of a channel, its barriers counted from H₂ in the gas were on average 0.33 eV too low (21%), and its energies to free an H atom 0.48 eV too high (18%). Some of the measured barriers count from H₂ dissolved in the oxide, which could move that first error by 0.1 eV (6%) either way. Those are all in Si, SiGe, SiC or SiO₂, and no other material's, passivant's or step's energy was checked. On SiO₂ on strained Si₀.₅Ge₀.₅(001): The disorder of so small a cell leaves a built-in field of about 0.5 V/nm in the film, in HSE06, which shifts its levels with depth."}], "members": [{"member": "0%: a dangling bond on O, backed by one Si, with Si", "HSE06": 2.91, "HISS": 3.08, "r²SCAN": 2.89, "RPBE": 2.68}, {"member": "25%: a dangling bond on O, backed by one Si, with Si₀.₇₅Ge₀.₂₅", "HSE06": 2.92, "HISS": 3.08, "r²SCAN": 2.89, "RPBE": 2.69}, {"member": "50%: a dangling bond on O, backed by one Si, with Si₀.₅Ge₀.₅", "HSE06": 2.92, "HISS": 3.08, "r²SCAN": 2.89, "RPBE": 2.69}], "agreement": {"margin": 0.05, "all methods": {"on_each_member's_sign": {"agree": 3, "disagree": 0}, "on_each_pair's_order": {"agree": 0, "disagree": 0, "too_close_to_tell": 3}}, "HISS against HSE06": {"on_each_member's_sign": {"agree": 3, "disagree": 0}, "on_each_pair's_order": {"agree": 0, "disagree": 0, "too_close_to_tell": 3}, "mean_difference": 0.163, "mean_absolute_difference_as_percent_of_the_mean_size": 5.6, "mean_absolute_difference_in_changes_between_members_as_percent_of_their_mean_size": null}, "r²SCAN against HSE06": {"on_each_member's_sign": {"agree": 3, "disagree": 0}, "on_each_pair's_order": {"agree": 0, "disagree": 0, "too_close_to_tell": 3}, "mean_difference": -0.0267, "mean_absolute_difference_as_percent_of_the_mean_size": 0.9, "mean_absolute_difference_in_changes_between_members_as_percent_of_their_mean_size": null}, "RPBE against HSE06": {"on_each_member's_sign": {"agree": 3, "disagree": 0}, "on_each_pair's_order": {"agree": 0, "disagree": 0, "too_close_to_tell": 3}, "mean_difference": -0.23, "mean_absolute_difference_as_percent_of_the_mean_size": 7.9, "mean_absolute_difference_in_changes_between_members_as_percent_of_their_mean_size": null}}}, {"quantity": "the reverse barrier, in eV", "methods_and_checks": [{"for": ["0%: a dangling bond on O, backed by one Si, with Si"], "about": "Plane-wave PAW DFT, with waves that fade out about a cutoff of 510 eV and end at 561, the one k-point (¼, ¼, ¼) and 0.01 eV of Gaussian smearing. A learned potential proposed each route, and r²SCAN and HSE06 each relaxed its ends and its elastic band, unless a member's note says otherwise. The other hybrids are single points on HSE06's path, and the other functionals on r²SCAN's. Each member has its own lowest route, so the partner atoms can differ, as well as what the series changes. A route has a start and an end. Each is this route's own local minimum, with the reactants or the products side by side, and their lowest form can lie well under it. Against 10 measured activation energies of H₂'s reaction with dangling bonds and of the H's loss, with zero-point terms, HSE06 was 0.35 eV off on average (16% of their size). That missed our marks, but beat predicting no change between like cases. The others' mean misses were: HISS 0.36 eV (17%), r²SCAN 0.39 eV (18%). At the Si and Ge of a channel, its barriers counted from H₂ in the gas were on average 0.33 eV too low (21%), and its energies to free an H atom 0.48 eV too high (18%). Some of the measured barriers count from H₂ dissolved in the oxide, which could move that first error by 0.1 eV (6%) either way. Those are all in Si, SiGe, SiC or SiO₂, and no other material's, passivant's or step's energy was checked. On SiO₂ on Si(001) (model 3): The disorder of so small a cell leaves a built-in field of about 0.5 V/nm in the film, in HSE06, which shifts its levels with depth."}, {"for": ["25%: a dangling bond on O, backed by one Si, with Si₀.₇₅Ge₀.₂₅"], "about": "Plane-wave PAW DFT, with waves that fade out about a cutoff of 510 eV and end at 561, the one k-point (¼, ¼, ¼) and 0.01 eV of Gaussian smearing. A learned potential proposed each route, and r²SCAN and HSE06 each relaxed its ends and its elastic band, unless a member's note says otherwise. The other hybrids are single points on HSE06's path, and the other functionals on r²SCAN's. Each member has its own lowest route, so the partner atoms can differ, as well as what the series changes. A route has a start and an end. Each is this route's own local minimum, with the reactants or the products side by side, and their lowest form can lie well under it. Against 10 measured activation energies of H₂'s reaction with dangling bonds and of the H's loss, with zero-point terms, HSE06 was 0.35 eV off on average (16% of their size). That missed our marks, but beat predicting no change between like cases. The others' mean misses were: HISS 0.36 eV (17%), r²SCAN 0.39 eV (18%). At the Si and Ge of a channel, its barriers counted from H₂ in the gas were on average 0.33 eV too low (21%), and its energies to free an H atom 0.48 eV too high (18%). Some of the measured barriers count from H₂ dissolved in the oxide, which could move that first error by 0.1 eV (6%) either way. Those are all in Si, SiGe, SiC or SiO₂, and no other material's, passivant's or step's energy was checked. On SiO₂ on strained Si₀.₇₅Ge₀.₂₅(001): The disorder of so small a cell leaves a built-in field of about 0.5 V/nm in the film, in HSE06, which shifts its levels with depth. The alloy's order has two planes of pure Si and two of half Ge in turn, which a trend with depth will follow. The three planes beside interface 2 have no Ge."}, {"for": ["50%: a dangling bond on O, backed by one Si, with Si₀.₅Ge₀.₅"], "about": "Plane-wave PAW DFT, with waves that fade out about a cutoff of 510 eV and end at 561, the one k-point (¼, ¼, ¼) and 0.01 eV of Gaussian smearing. A learned potential proposed each route, and r²SCAN and HSE06 each relaxed its ends and its elastic band, unless a member's note says otherwise. The other hybrids are single points on HSE06's path, and the other functionals on r²SCAN's. Each member has its own lowest route, so the partner atoms can differ, as well as what the series changes. A route has a start and an end. Each is this route's own local minimum, with the reactants or the products side by side, and their lowest form can lie well under it. Against 10 measured activation energies of H₂'s reaction with dangling bonds and of the H's loss, with zero-point terms, HSE06 was 0.35 eV off on average (16% of their size). That missed our marks, but beat predicting no change between like cases. The others' mean misses were: HISS 0.36 eV (17%), r²SCAN 0.39 eV (18%). At the Si and Ge of a channel, its barriers counted from H₂ in the gas were on average 0.33 eV too low (21%), and its energies to free an H atom 0.48 eV too high (18%). Some of the measured barriers count from H₂ dissolved in the oxide, which could move that first error by 0.1 eV (6%) either way. Those are all in Si, SiGe, SiC or SiO₂, and no other material's, passivant's or step's energy was checked. On SiO₂ on strained Si₀.₅Ge₀.₅(001): The disorder of so small a cell leaves a built-in field of about 0.5 V/nm in the film, in HSE06, which shifts its levels with depth."}], "members": [{"member": "0%: a dangling bond on O, backed by one Si, with Si", "HSE06": 0.44, "HISS": 0.52, "r²SCAN": 0.45, "RPBE": 0.38}, {"member": "25%: a dangling bond on O, backed by one Si, with Si₀.₇₅Ge₀.₂₅", "HSE06": 0.44, "HISS": 0.51, "r²SCAN": 0.45, "RPBE": 0.38}, {"member": "50%: a dangling bond on O, backed by one Si, with Si₀.₅Ge₀.₅", "HSE06": 0.44, "HISS": 0.52, "r²SCAN": 0.45, "RPBE": 0.39}], "agreement": {"margin": 0.05, "all methods": {"on_each_member's_sign": {"agree": 3, "disagree": 0}, "on_each_pair's_order": {"agree": 0, "disagree": 0, "too_close_to_tell": 3}}, "HISS against HSE06": {"on_each_member's_sign": {"agree": 3, "disagree": 0}, "on_each_pair's_order": {"agree": 0, "disagree": 0, "too_close_to_tell": 3}, "mean_difference": 0.0767, "mean_absolute_difference_as_percent_of_the_mean_size": 17.4, "mean_absolute_difference_in_changes_between_members_as_percent_of_their_mean_size": null}, "r²SCAN against HSE06": {"on_each_member's_sign": {"agree": 3, "disagree": 0}, "on_each_pair's_order": {"agree": 0, "disagree": 0, "too_close_to_tell": 3}, "mean_difference": 0.01, "mean_absolute_difference_as_percent_of_the_mean_size": 2.3, "mean_absolute_difference_in_changes_between_members_as_percent_of_their_mean_size": null}, "RPBE against HSE06": {"on_each_member's_sign": {"agree": 3, "disagree": 0}, "on_each_pair's_order": {"agree": 0, "disagree": 0, "too_close_to_tell": 3}, "mean_difference": -0.0567, "mean_absolute_difference_as_percent_of_the_mean_size": 12.9, "mean_absolute_difference_in_changes_between_members_as_percent_of_their_mean_size": null}}}, {"quantity": "the reaction energy, in eV", "methods_and_checks": [{"for": ["0%: a dangling bond on O, backed by one Si, with Si"], "about": "Plane-wave PAW DFT, with waves that fade out about a cutoff of 510 eV and end at 561, the one k-point (¼, ¼, ¼) and 0.01 eV of Gaussian smearing. A learned potential proposed each route, and r²SCAN and HSE06 each relaxed its ends and its elastic band, unless a member's note says otherwise. The other hybrids are single points on HSE06's path, and the other functionals on r²SCAN's. Each member has its own lowest route, so the partner atoms can differ, as well as what the series changes. A route has a start and an end. Each is this route's own local minimum, with the reactants or the products side by side, and their lowest form can lie well under it. Against 10 measured activation energies of H₂'s reaction with dangling bonds and of the H's loss, with zero-point terms, HSE06 was 0.35 eV off on average (16% of their size). That missed our marks, but beat predicting no change between like cases. The others' mean misses were: HISS 0.36 eV (17%), r²SCAN 0.39 eV (18%). At the Si and Ge of a channel, its barriers counted from H₂ in the gas were on average 0.33 eV too low (21%), and its energies to free an H atom 0.48 eV too high (18%). Some of the measured barriers count from H₂ dissolved in the oxide, which could move that first error by 0.1 eV (6%) either way. Those are all in Si, SiGe, SiC or SiO₂, and no other material's, passivant's or step's energy was checked. On SiO₂ on Si(001) (model 3): The disorder of so small a cell leaves a built-in field of about 0.5 V/nm in the film, in HSE06, which shifts its levels with depth."}, {"for": ["25%: a dangling bond on O, backed by one Si, with Si₀.₇₅Ge₀.₂₅"], "about": "Plane-wave PAW DFT, with waves that fade out about a cutoff of 510 eV and end at 561, the one k-point (¼, ¼, ¼) and 0.01 eV of Gaussian smearing. A learned potential proposed each route, and r²SCAN and HSE06 each relaxed its ends and its elastic band, unless a member's note says otherwise. The other hybrids are single points on HSE06's path, and the other functionals on r²SCAN's. Each member has its own lowest route, so the partner atoms can differ, as well as what the series changes. A route has a start and an end. Each is this route's own local minimum, with the reactants or the products side by side, and their lowest form can lie well under it. Against 10 measured activation energies of H₂'s reaction with dangling bonds and of the H's loss, with zero-point terms, HSE06 was 0.35 eV off on average (16% of their size). That missed our marks, but beat predicting no change between like cases. The others' mean misses were: HISS 0.36 eV (17%), r²SCAN 0.39 eV (18%). At the Si and Ge of a channel, its barriers counted from H₂ in the gas were on average 0.33 eV too low (21%), and its energies to free an H atom 0.48 eV too high (18%). Some of the measured barriers count from H₂ dissolved in the oxide, which could move that first error by 0.1 eV (6%) either way. Those are all in Si, SiGe, SiC or SiO₂, and no other material's, passivant's or step's energy was checked. On SiO₂ on strained Si₀.₇₅Ge₀.₂₅(001): The disorder of so small a cell leaves a built-in field of about 0.5 V/nm in the film, in HSE06, which shifts its levels with depth. The alloy's order has two planes of pure Si and two of half Ge in turn, which a trend with depth will follow. The three planes beside interface 2 have no Ge."}, {"for": ["50%: a dangling bond on O, backed by one Si, with Si₀.₅Ge₀.₅"], "about": "Plane-wave PAW DFT, with waves that fade out about a cutoff of 510 eV and end at 561, the one k-point (¼, ¼, ¼) and 0.01 eV of Gaussian smearing. A learned potential proposed each route, and r²SCAN and HSE06 each relaxed its ends and its elastic band, unless a member's note says otherwise. The other hybrids are single points on HSE06's path, and the other functionals on r²SCAN's. Each member has its own lowest route, so the partner atoms can differ, as well as what the series changes. A route has a start and an end. Each is this route's own local minimum, with the reactants or the products side by side, and their lowest form can lie well under it. Against 10 measured activation energies of H₂'s reaction with dangling bonds and of the H's loss, with zero-point terms, HSE06 was 0.35 eV off on average (16% of their size). That missed our marks, but beat predicting no change between like cases. The others' mean misses were: HISS 0.36 eV (17%), r²SCAN 0.39 eV (18%). At the Si and Ge of a channel, its barriers counted from H₂ in the gas were on average 0.33 eV too low (21%), and its energies to free an H atom 0.48 eV too high (18%). Some of the measured barriers count from H₂ dissolved in the oxide, which could move that first error by 0.1 eV (6%) either way. Those are all in Si, SiGe, SiC or SiO₂, and no other material's, passivant's or step's energy was checked. On SiO₂ on strained Si₀.₅Ge₀.₅(001): The disorder of so small a cell leaves a built-in field of about 0.5 V/nm in the film, in HSE06, which shifts its levels with depth."}], "members": [{"member": "0%: a dangling bond on O, backed by one Si, with Si", "HSE06": 2.47, "HISS": 2.57, "r²SCAN": 2.44, "RPBE": 2.3}, {"member": "25%: a dangling bond on O, backed by one Si, with Si₀.₇₅Ge₀.₂₅", "HSE06": 2.48, "HISS": 2.57, "r²SCAN": 2.44, "RPBE": 2.31}, {"member": "50%: a dangling bond on O, backed by one Si, with Si₀.₅Ge₀.₅", "HSE06": 2.47, "HISS": 2.57, "r²SCAN": 2.43, "RPBE": 2.3}], "agreement": {"margin": 0.05, "all methods": {"on_each_member's_sign": {"agree": 3, "disagree": 0}, "on_each_pair's_order": {"agree": 0, "disagree": 0, "too_close_to_tell": 3}}, "HISS against HSE06": {"on_each_member's_sign": {"agree": 3, "disagree": 0}, "on_each_pair's_order": {"agree": 0, "disagree": 0, "too_close_to_tell": 3}, "mean_difference": 0.0967, "mean_absolute_difference_as_percent_of_the_mean_size": 3.9, "mean_absolute_difference_in_changes_between_members_as_percent_of_their_mean_size": null}, "r²SCAN against HSE06": {"on_each_member's_sign": {"agree": 3, "disagree": 0}, "on_each_pair's_order": {"agree": 0, "disagree": 0, "too_close_to_tell": 3}, "mean_difference": -0.0367, "mean_absolute_difference_as_percent_of_the_mean_size": 1.5, "mean_absolute_difference_in_changes_between_members_as_percent_of_their_mean_size": null}, "RPBE against HSE06": {"on_each_member's_sign": {"agree": 3, "disagree": 0}, "on_each_pair's_order": {"agree": 0, "disagree": 0, "too_close_to_tell": 3}, "mean_difference": -0.17, "mean_absolute_difference_as_percent_of_the_mean_size": 6.9, "mean_absolute_difference_in_changes_between_members_as_percent_of_their_mean_size": null}}}, {"quantity": "the top's height over the separated reactants, with the site neutral, any molecule in the gas and any carrier at the band edge of the material that each member names, in eV", "methods_and_checks": [{"for": ["0%: a dangling bond on O, backed by one Si, with Si"], "about": "Plane-wave PAW DFT, with waves that fade out about a cutoff of 510 eV and end at 561, the one k-point (¼, ¼, ¼) and 0.01 eV of Gaussian smearing. A learned potential proposed each route, and r²SCAN and HSE06 each relaxed its ends and its elastic band, unless a member's note says otherwise. The other hybrids are single points on HSE06's path, and the other functionals on r²SCAN's. Each member has its own lowest route, so the partner atoms can differ, as well as what the series changes. A route has a start and an end. Each is this route's own local minimum, with the reactants or the products side by side, and their lowest form can lie well under it. Against 10 measured activation energies of H₂'s reaction with dangling bonds and of the H's loss, with zero-point terms, HSE06 was 0.35 eV off on average (16% of their size). That missed our marks, but beat predicting no change between like cases. The others' mean misses were: HISS 0.36 eV (17%), r²SCAN 0.39 eV (18%). At the Si and Ge of a channel, its barriers counted from H₂ in the gas were on average 0.33 eV too low (21%), and its energies to free an H atom 0.48 eV too high (18%). Some of the measured barriers count from H₂ dissolved in the oxide, which could move that first error by 0.1 eV (6%) either way. Those are all in Si, SiGe, SiC or SiO₂, and no other material's, passivant's or step's energy was checked. On SiO₂ on Si(001) (model 3): The disorder of so small a cell leaves a built-in field of about 0.5 V/nm in the film, in HSE06, which shifts its levels with depth."}, {"for": ["25%: a dangling bond on O, backed by one Si, with Si₀.₇₅Ge₀.₂₅"], "about": "Plane-wave PAW DFT, with waves that fade out about a cutoff of 510 eV and end at 561, the one k-point (¼, ¼, ¼) and 0.01 eV of Gaussian smearing. A learned potential proposed each route, and r²SCAN and HSE06 each relaxed its ends and its elastic band, unless a member's note says otherwise. The other hybrids are single points on HSE06's path, and the other functionals on r²SCAN's. Each member has its own lowest route, so the partner atoms can differ, as well as what the series changes. A route has a start and an end. Each is this route's own local minimum, with the reactants or the products side by side, and their lowest form can lie well under it. Against 10 measured activation energies of H₂'s reaction with dangling bonds and of the H's loss, with zero-point terms, HSE06 was 0.35 eV off on average (16% of their size). That missed our marks, but beat predicting no change between like cases. The others' mean misses were: HISS 0.36 eV (17%), r²SCAN 0.39 eV (18%). At the Si and Ge of a channel, its barriers counted from H₂ in the gas were on average 0.33 eV too low (21%), and its energies to free an H atom 0.48 eV too high (18%). Some of the measured barriers count from H₂ dissolved in the oxide, which could move that first error by 0.1 eV (6%) either way. Those are all in Si, SiGe, SiC or SiO₂, and no other material's, passivant's or step's energy was checked. On SiO₂ on strained Si₀.₇₅Ge₀.₂₅(001): The disorder of so small a cell leaves a built-in field of about 0.5 V/nm in the film, in HSE06, which shifts its levels with depth. The alloy's order has two planes of pure Si and two of half Ge in turn, which a trend with depth will follow. The three planes beside interface 2 have no Ge."}, {"for": ["50%: a dangling bond on O, backed by one Si, with Si₀.₅Ge₀.₅"], "about": "Plane-wave PAW DFT, with waves that fade out about a cutoff of 510 eV and end at 561, the one k-point (¼, ¼, ¼) and 0.01 eV of Gaussian smearing. A learned potential proposed each route, and r²SCAN and HSE06 each relaxed its ends and its elastic band, unless a member's note says otherwise. The other hybrids are single points on HSE06's path, and the other functionals on r²SCAN's. Each member has its own lowest route, so the partner atoms can differ, as well as what the series changes. A route has a start and an end. Each is this route's own local minimum, with the reactants or the products side by side, and their lowest form can lie well under it. Against 10 measured activation energies of H₂'s reaction with dangling bonds and of the H's loss, with zero-point terms, HSE06 was 0.35 eV off on average (16% of their size). That missed our marks, but beat predicting no change between like cases. The others' mean misses were: HISS 0.36 eV (17%), r²SCAN 0.39 eV (18%). At the Si and Ge of a channel, its barriers counted from H₂ in the gas were on average 0.33 eV too low (21%), and its energies to free an H atom 0.48 eV too high (18%). Some of the measured barriers count from H₂ dissolved in the oxide, which could move that first error by 0.1 eV (6%) either way. Those are all in Si, SiGe, SiC or SiO₂, and no other material's, passivant's or step's energy was checked. On SiO₂ on strained Si₀.₅Ge₀.₅(001): The disorder of so small a cell leaves a built-in field of about 0.5 V/nm in the film, in HSE06, which shifts its levels with depth."}], "members": [{"member": "0%: a dangling bond on O, backed by one Si, with Si", "HSE06": 2.91, "HISS": 3.09, "r²SCAN": 2.89, "RPBE": 2.68}, {"member": "25%: a dangling bond on O, backed by one Si, with Si₀.₇₅Ge₀.₂₅", "HSE06": 2.92, "HISS": 3.09, "r²SCAN": 2.89, "RPBE": 2.69}, {"member": "50%: a dangling bond on O, backed by one Si, with Si₀.₅Ge₀.₅", "HSE06": 2.92, "HISS": 3.08, "r²SCAN": 2.89, "RPBE": 2.69}], "agreement": {"margin": 0.05, "all methods": {"on_each_member's_sign": {"agree": 3, "disagree": 0}, "on_each_pair's_order": {"agree": 0, "disagree": 0, "too_close_to_tell": 3}}, "HISS against HSE06": {"on_each_member's_sign": {"agree": 3, "disagree": 0}, "on_each_pair's_order": {"agree": 0, "disagree": 0, "too_close_to_tell": 3}, "mean_difference": 0.17, "mean_absolute_difference_as_percent_of_the_mean_size": 5.8, "mean_absolute_difference_in_changes_between_members_as_percent_of_their_mean_size": null}, "r²SCAN against HSE06": {"on_each_member's_sign": {"agree": 3, "disagree": 0}, "on_each_pair's_order": {"agree": 0, "disagree": 0, "too_close_to_tell": 3}, "mean_difference": -0.0267, "mean_absolute_difference_as_percent_of_the_mean_size": 0.9, "mean_absolute_difference_in_changes_between_members_as_percent_of_their_mean_size": null}, "RPBE against HSE06": {"on_each_member's_sign": {"agree": 3, "disagree": 0}, "on_each_pair's_order": {"agree": 0, "disagree": 0, "too_close_to_tell": 3}, "mean_difference": -0.23, "mean_absolute_difference_as_percent_of_the_mean_size": 7.9, "mean_absolute_difference_in_changes_between_members_as_percent_of_their_mean_size": null}}}]}